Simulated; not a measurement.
{"formula": "WIr", "space_group": "Pmma", "property": "lattice thermal conductivity", "of": {"temperature_K": 300}, "method": {"name": "the phonons' Boltzmann equation with three-phonon, four-phonon and isotope scattering but none by electrons, and wave-like tunnelling between branches, on forces from r²SCAN", "program": "The DFT code, phono3py 4.13 and FourPhonon 1.3, with our own scripts for the force constants", "known_error": "In our test on six metals, against the lattice's part in published calculations that have the electrons' scattering, three came within 15% and three were about 2 to 4 times too high, and four carbides and nitrides that we checked for their high values were 4 to 9 times too high."}, "notes": ["The conductivity is a mean over directions, for the perfect lattice as it is at 0 K, whether or not that survives to this temperature.", "The force constants were fitted to the forces in 128 randomly displaced supercells, without the long-range forces of Born charges, which need a gap.", "In r²SCAN the crystal has no gap, or one of under 0.1 eV. Heat that electrons carry, which is most of a good metal's, is left out, and so is their scattering of phonons. In our test, InAs, InSb and black phosphorus, whose calculated gaps are under 0.1 eV, came within 13% of their measured conductivities. Cu, TiC and θ-TaN came within 15% of the lattice's part in published calculations that have that scattering, but W was 4 times as high. Al was about 2 to 3.5 times as high as published even without it.", "The strongest bonds set the cubic forces' share, which says little of a loosely held atom.", "The carriers' medians are weighted by the heat that each mode carries, and that of the free path needn't be the product of the other two. These medians follow whichever modes still carry the heat, so more scattering can raise them.", "The carriers' speed along a direction is only its part that way, and the figures that name no direction are of the mean.", "Branches are counted from the lowest at each wavevector.", "The phonons' mesh has 3,887 wavevectors, and a listed mode's share of the heat is that of all its equivalent wavevectors together. The modes nearest Γ also stand for the longer waves that the mesh misses, so their shares, and those of the lowest frequencies, depend on the mesh. The four-phonon rates are sampled at random, so the lifetime and share of a mode that is scattered mostly that way can be far off.", "The grains' walls are taken to scatter every phonon.", "The heat capacity and the diffusivity too are the vibrations' alone.", "The supercells' electrons are smeared by 0.2 eV, which weakens any anomaly that comes from the Fermi surface.", "Wavevectors q are in the reciprocal axes of the conventional cell.", "The values leave out spin–orbit coupling."], "caution": "Some of these results are doubtful; see the notes after them.", "values": {"conductivity_W_per_m_K": 41, "conductivity_by_axis_W_per_m_K": {"a": 42, "b": 57, "c": 25}, "isotopically_pure_conductivity_W_per_m_K": 45, "conductivity_in_100_nm_grains_W_per_m_K": 24, "lattice_thermal_diffusivity_mm2_per_s": 15, "isochoric_heat_capacity_MJ_per_m3_K": 2.67, "heat_carriers": {"median_free_path_nm": 59, "median_speed_km_per_s": 1.7, "median_lifetime_ps": 36, "percent_of_heat_capacity_that_carries_half_the_heat": 11}, "heat_carriers_along_the_best_direction": {"median_speed_km_per_s": 1.5, "median_lifetime_ps": 38, "percent_of_heat_capacity_that_carries_half_the_heat": 5.7}, "heat_carriers_along_the_worst_direction": {"median_speed_km_per_s": 1.3, "median_lifetime_ps": 37, "percent_of_heat_capacity_that_carries_half_the_heat": 2.9}, "frequency_below_which_heat_is_carried_cm-1": {"50%": 124, "90%": 158}, "percent_of_heat_by_frequency_cm-1": {"0 to 40": 7, "40 to 60": 4, "60 to 80": 5, "80 to 100": 8, "100 to 120": 20, "120 to 140": 27, "140 to 160": 20, "160 to 180": 6, "over 180": 3}, "percent_of_heat_by_branch": {"1": 11, "2": 13, "3": 17, "4": 14, "5": 13, "6": 9, "7 to 12": 21}, "modes_that_carry_the_most_heat": [{"branch": 3, "at": "q = (0, 0, 1/13)", "equivalent_wavevectors": 2, "frequency_cm-1": 28, "speed_km_per_s": 5.3, "lifetime_ps": 160, "percent_of_heat": 0.8}, {"branch": 3, "at": "q = (1/13, 1/23, 1/13)", "equivalent_wavevectors": 8, "frequency_cm-1": 49, "speed_km_per_s": 5.2, "lifetime_ps": 41, "percent_of_heat": 0.6}, {"branch": 3, "at": "q = (0, 1/23, 1/13)", "equivalent_wavevectors": 4, "frequency_cm-1": 39, "speed_km_per_s": 5.1, "lifetime_ps": 74, "percent_of_heat": 0.6}, {"branch": 3, "at": "q = (0, 1/23, 0)", "equivalent_wavevectors": 2, "frequency_cm-1": 29, "speed_km_per_s": 5.5, "lifetime_ps": 95, "percent_of_heat": 0.5}, {"branch": 3, "at": "q = (1/13, 0, 1/13)", "equivalent_wavevectors": 4, "frequency_cm-1": 42, "speed_km_per_s": 5.2, "lifetime_ps": 55, "percent_of_heat": 0.5}, {"branch": 3, "at": "q = (1/13, 0, 0)", "equivalent_wavevectors": 2, "frequency_cm-1": 32, "speed_km_per_s": 5.5, "lifetime_ps": 75, "percent_of_heat": 0.4}, {"branch": 3, "at": "q = (1/13, 1/23, 0)", "equivalent_wavevectors": 4, "frequency_cm-1": 42, "speed_km_per_s": 5.3, "lifetime_ps": 46, "percent_of_heat": 0.4}, {"branch": 4, "at": "q = (1/13, 3/23, 3/13)", "equivalent_wavevectors": 8, "frequency_cm-1": 112, "speed_km_per_s": 4.0, "lifetime_ps": 52, "percent_of_heat": 0.4}], "heat_capacity_weighted_anharmonic_linewidth_percent_of_frequency": 0.19, "cubic_forces_at_classical_thermal_displacements_percent_of_harmonic": 12, "four_phonon_percent_of_heat_carrying_phonons_scattering": 20, "tunnelling_percent_of_conductivity": 0}, "structure": {"cell": {"a": 4.456, "b": 2.766, "c": 4.827}, "sites": [["W", "2e", 0.25, 0, 0.1724], ["Ir", "2f", 0.25, 0.5, 0.6768]], "relaxed_in": "r²SCAN", "starting_structure": "a measured one from the Crystallography Open Database"}, "ground_state": {"method": "r²SCAN", "program": "dft", "energy_above_hull_meV_per_atom": 0, "magnetic_order": "none"}, "notes_on_the_results": {"notes": ["Its phonons live so long that scattering by electrons, which is left out, may well dominate. So the conductivity may be several times too high, and fall too fast with temperature.", "The conductivity would be 39% higher without four-phonon scattering, and 10% lower in the relaxation-time approximation.", "Our own correction for the longest sound waves, which phono3py's mesh samples poorly, gives 3% of the conductivity.", "A separate calculation of its harmonic spectrum, by frozen waves, found no imaginary mode at its own wavevectors."]}, "run_times": {"this_property": ["Drawing of randomly displaced supercells: 1 s on 4 vCPUs (AMD EPYC).", "r²SCAN single point, 116 runs: from 8 s (20 atoms, 60 k-points) to 1.8 min (32 atoms, 100 k-points) on 16 vCPUs, summing to 46 min.", "r²SCAN single point, 16 runs (16 atoms): from 17 s (4×4×4 k-mesh) to 68 s (80 k-points) on 4 vCPUs, summing to 11 min.", "phono3py and FourPhonon, phonon Boltzmann transport with three-phonon scattering and randomly sampled four-phonon processes, after a fit of force constants to given forces (4 atoms, 3,887 three-phonon q-points): 5.4 min on 16 vCPUs (Intel Xeon).", "Together these used 15 vCPU-hours."]}}